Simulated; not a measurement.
{"formula": "Fe3Sn7", "space_group": "Im-3m", "property": "Bader charges", "method": {"name": "r²SCAN, with Bader's analysis of the density", "program": "our DFT code", "known_error": "In our tests on over 100 crystals, our DFT code's and VASP's mean charges of an element differed by 0.01 e in the median, and by about 0.3 e at most, in perchlorates, where our DFT code's match a calculation with all the electrons."}, "notes": ["Sites are numbered by element in the order of the structure's list, and are given only where an element's atoms differ by 0.05 e or more.", "A Bader charge is not an oxidation state: in a salt it's usually smaller, and in an alloy it also counts how the atoms share the space.", "Our own script averages the atoms' charges, and gives any maximum of the density on a bond between two like atoms of a non-metal or metalloid to those atoms.", "Electrons between the atoms, as in an electride, count as an atom's unless the density has a maximum there.", "The values leave out spin–orbit coupling.", "The remaining notes are on the crystal's structure and ground state.", "r²SCAN puts the magnetic metals Cr, Fe and Co too low in energy beside many of their compounds, so one that has been made can seem unstable, most of all where that element is among its competing phases. r²SCAN puts grey tin, the reference for Sn, about 0.1 eV per atom too far below white tin, the metal (against the real difference in Mehl et al., arXiv:2010.07168). So a metal's formation energy can be about 0.1 eV too high for each Sn atom, as our fit to measured intermetallics also finds, with a wide scatter. That changes its energy above the hull only where elemental Sn is a competing phase.", "A non-collinear magnetic order, of which none was calculated, may be lower.", "r²SCAN can give a metal moments that are too large, or that the real one lacks, and can choose the wrong order."], "caution": "The crystal's structure or ground state is in some doubt; see the notes after the results.", "structure": {"cell": {"a": 9.434}, "sites": [["Fe", "12e", 0.363, 0, 0], ["Sn", "12d", 0.25, 0, 0.5], ["Sn", "16f", 0.1623, 0.1623, 0.1623]], "relaxed_in": "r²SCAN", "starting_structure": "a calculated one from the Alexandria database"}, "values": {"mean_charges_e": {"Fe": -0.08, "Sn": 0.04}, "charges_of_unlike_sites_e": {"Sn1": 0.09, "Sn2": 0.0}, "mean_basin_volumes_Å3": {"Fe": 14.5, "Sn": 23.8}}, "ground_state": {"method": "r²SCAN", "program": "our DFT code", "energy_above_hull_meV_per_atom": 228, "magnetic_order": "antiferromagnetic"}, "notes_on_the_results": {"notes": ["The remaining notes are on the crystal's structure and ground state.", "In its magnetic order, a distortion strains the crystal by up to 0.3% and shifts atoms by up to 0.02 Å, which is averaged out in the structure that is given."]}, "run_times": {"this_property": ["Our DFT code, r²SCAN single point with Bader charges (40 atoms, 108 k-points, spin-polarised): 3.5 min on 16 vCPUs (AMD EPYC)."]}}